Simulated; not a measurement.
{"formula": "Cs4KCuSb2", "space_group": "R-3m", "property": "Mössbauer parameters", "of": {"nucleus": "121Sb"}, "method": {"name": "r²SCAN+rVV10", "program": "dft", "known_error": "In our tests its isomer shifts missed 16 measured ones by 0.5 mm/s on average, and its quadrupole couplings missed 83 measured ones of various elements, three of them Sb's, by 10% in the median."}, "notes": ["The parameters are for atoms at rest. Velocities are for the γ ray of 37.13 keV.", "The isomer shift is against InSb, from the density at the nucleus by a straight line that is fitted to the measured shifts of 16 sites. In our tests that line put InSb itself at +0.47 mm/s, and not at zero. How well it ranks similar crystals hasn't been tested.", "The values leave out spin–orbit coupling.", "The remaining notes are on the crystal's structure and ground state.", "Without spin–orbit coupling, a narrow gap in r²SCAN+rVV10 of a compound of Sb, Te, Hg or Tl can be too wide as well as too narrow."], "values": {"sites": {"Sb": {"isomer_shift_mm_per_s": 0.93, "quadrupole_coupling_mm_per_s": 0}}}, "structure": {"cell": {"a": 6.358, "c": 28.998}, "sites": [["Cs", "6c", 0, 0, 0.1424], ["Cs", "6c", 0, 0, 0.2845], ["K", "3a", 0, 0, 0], ["Cu", "3b", 0, 0, 0.5], ["Sb", "6c", 0, 0, 0.4144]], "relaxed_in": "r²SCAN+rVV10", "starting_structure": "a calculated one from the Open Quantum Materials Database"}, "ground_state": {"method": "r²SCAN+rVV10", "program": "dft", "energy_above_hull_meV_per_atom": 58, "magnetic_order": "none"}, "notes_on_the_results": {"notes": ["By Löwdin's projections, Sb's valence shell holds 1.62 s and 4.04 p electrons. These counts move charge from anions to cations, so they compare only between sites with like neighbours, and to about 0.03 electron. In a few test crystals an s electron was worth about −19 mm/s of shift, and a p electron +1."]}, "run_times": {"this_property": ["r²SCAN+rVV10 single point with electric field gradients (8 atoms, 108 k-points): 48 s on 4 vCPUs (Intel Xeon).", "r²SCAN+rVV10 single point (8 atoms, 108 k-points): 56 s on 4 vCPUs (Intel Xeon).", "Together these used 6.9 vCPU-minutes."]}}